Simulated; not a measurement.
{"formula": "Na2Li2CoTeO6", "space_group": "C2", "property": "relaxed structure and formation energy", "method": {"name": "r²SCAN+U (U = 2.3 eV on Co)", "program": "dft", "known_error": "On oxides and halides with a U in our tests, it missed measured formation enthalpies by 0.03 eV per atom and volumes by 1% on average. Its competing phases and elements may have used any of our builds. Put on one zero, their energies agreed within 0.13 meV per atom in nine of ten, but about one magnetic run in fifty ended in another state."}, "notes": ["A learned potential took the relaxation's first steps, and DFT finished it. No distortion of lower symmetry was looked for, except any that an order of spins or orbitals brings, so the crystal may be unstable against one.", "The values with spin–orbit coupling rest on a further run, with no atom moved and the spins started along c. All the others leave it out.", "The hull is built from a list of measured and predicted phases of these elements, in the same method. Most of those were relaxed by a learned potential and then loosely by DFT, which in a few left the potential's cell as it was.", "The energies of the metals with a U, and of O₂, F₂ and Cl₂, each have a shift that is fitted to measured formation enthalpies.", "A label such as Na1 counts that element's sites, in the structure's order.", "Our list of phases has no other structure of this formula, so none was compared.", "Its gap is called direct or indirect in the zone of the magnetic cell, which is twice as large as the crystal's primitive cell and folds its bands.", "In our tests on oxides, the gap in r²SCAN with a U missed measured ones by 0.5 eV on average, and was about as often too wide as too narrow.", "r²SCAN+U can choose the wrong magnetic order, or give one to a crystal that really has none."], "caution": "Some of these results are doubtful; see the notes after them.", "values": {"formation_energy_eV_per_atom": -1.796, "energy_above_hull_meV_per_atom": 1, "band_gap_eV": 2.65, "gap_is_direct": false, "least_direct_gap_eV": 2.68, "density_g_per_cm3": 4.53, "volume_Å3_per_atom": 10.47, "magnetic_order": "antiferromagnetic", "kind_of_order_is_decided_in_this_method": false, "net_moment_μB_per_formula_unit": 0.0, "formation_energy_with_spin_orbit_eV_per_atom": -1.791, "band_gap_with_spin_orbit_eV": 2.65, "dimensions_of_bonding": 3, "is_polar": true, "nearest_neighbours_Å": {"Te–O": 1.94, "Co–O": 2.08, "Li–O": 2.09, "Na–O": 2.28}, "neighbours": {"Na1 and Na2": "6 O at 2.28 to 2.42 Å [NaO₆ octahedron, angles 74 to 107°]", "Li1": "6 O (4 at 2.09 and 2 at 2.66 Å) [LiO₆ octahedron, uneven bonds, angles 80 to 107°]", "Li2": "6 O (2 at 2.13, 2 at 2.16 and 2 at 2.25 Å) [LiO₆ octahedron, angles 78 to 98°]", "Co": "6 O (2 at 2.08, 2 at 2.14 and 2 at 2.18 Å) [CoO₆ octahedron, angles 78 to 97°]", "Te": "6 O (4 at 1.94 and 2 at 1.95 Å) [TeO₆ octahedron, angles 87 to 94°]", "O1 and O3": "1 Te at 1.94 to 1.95 Å, 2 Li at 2.09 to 2.25 Å, 1 Co at 2.14 to 2.18 Å and 2 Na at 2.33 to 2.42 Å", "O2": "1 Te at 1.94 Å, 1 Co at 2.08 Å, 2 Li at 2.13 and 2.66 Å and 2 Na at 2.28 and 2.29 Å"}, "shortest_distances_of_other_pairs_Å": {"Na–Na": 2.9, "Na–Li": 2.96, "Li–Te": 2.98, "Li–Co": 3.06, "Na–Co": 3.08, "Li–Li": 3.19}, "lowest_mixture_of_other_formulas": [{"formula": "Li4CoTeO6", "space_group": "C2", "share_of_atoms": 0.5, "formation_energy_eV_per_atom": -1.882, "structure_is_from": "the Materials Project"}, {"formula": "Na4CoTeO6", "space_group": "P2/c", "share_of_atoms": 0.5, "formation_energy_eV_per_atom": -1.712}], "energy_above_that_mixture_meV_per_atom": 1}, "structure": {"cell": {"a": 5.311, "b": 9.178, "c": 5.392, "beta": 107.07}, "sites": [["Na", "2a", 0, 0, 0], ["Na", "2a", 0, 0.3155, 0], ["Li", "2a", 0, 0.642, 0], ["Li", "2b", 0, 0.172, 0.5], ["Co", "2b", 0, 0.837, 0.5], ["Te", "2b", 0, 0.5046, 0.5], ["O", "4c", 0.2029, 0.6569, 0.7219], ["O", "4c", 0.2207, 0.3515, 0.7011], ["O", "4c", 0.2359, 0.5063, 0.2854]], "relaxed_in": "r²SCAN+U (U = 2.3 eV on Co)", "before_relaxation": {"source": "a calculated one from the Open Quantum Materials Database", "space_group": "C2", "cell": {"a": 5.316, "b": 9.133, "c": 5.402, "beta": 107.55}, "sites": [["Na", "2a", 0, 0, 0], ["Na", "2a", 0, 0.3173, 0], ["Li", "2a", 0, 0.6471, 0], ["Li", "2b", 0, 0.1713, 0.5], ["Co", "2b", 0, 0.8376, 0.5], ["Te", "2b", 0, 0.5048, 0.5], ["O", "4c", 0.203, 0.6591, 0.7259], ["O", "4c", 0.2242, 0.3495, 0.7043], ["O", "4c", 0.2375, 0.5059, 0.285]]}}, "notes_on_the_results": {"notes": ["The lowest orders that were compared lie within 1 meV per magnetic atom of each other, so in this method the crystal would order only below about 10 K, if at all, unless other pairs of spins couple more strongly.", "Through its 6 O, each Na shares edges with 3 Na, 5 Li, 2 Co and 2 Te, and corners with 2 Li, 2 Co and 2 Te. Through its 6 O, Li1 shares edges with 6 Na, 2 Li, 2 Co and 2 Te, and corners with 2 Li (Li–O–Li 167°), 2 Co and 2 Te. Through its 6 O, Li2 shares edges with 4 Na, 2 Li, 3 Co and 3 Te, and corners with 4 Na and 2 Li (Li–O–Li 167°). Through its 6 O, Co shares edges with 4 Na, 5 Li and 3 Te, and corners with 4 Na and 2 Li. Through its 6 O, Te shares edges with 4 Na, 5 Li and 3 Co, and corners with 4 Na and 2 Li.", "The formation energy is relative to bcc Na, bcc Li, Co's fitted energy, trigonal Te and O₂'s fitted energy.", "The magnetic order is undecided, since the lowest states are too close to rank with confidence.", "The gap depends on the order: in r²SCAN+U and on the same k-points, another state, with a net moment of 3.0 μB per formula unit, has a gap that is 0.11 eV narrower.", "Occupations of the d shells' natural orbitals, out of 1 for each spin, with U = 2.3 eV on Co: Co, majority 1.00 × 5 and minority 0.99 × 2, 0.13, 0.11, 0.03.", "The electrons with a U may settle in several states, and this is the lowest that a search found in this cell."]}, "run_times": {"relaxation_and_ground_state": ["The learned potential PET-OMat, first guess at the structure, which DFT may not use (12 atoms): 7 s on 4 vCPUs (Intel Xeon).", "r²SCAN+U single point, 13 runs: from 11 s (12 atoms, 84 k-points, spin-polarised) to 3.5 min (12 atoms, 96 k-points, spin-polarised, light settings) on 4 vCPUs, summing to 18 min.", "r²SCAN+U single point, 6 runs (spin-polarised): from 21 s (24 atoms, 48 k-points, light settings) to 2.5 min (24 atoms, 144 k-points) on 16 vCPUs, summing to 5.5 min.", "r²SCAN+U search for the lowest filling of the orbitals, 2 runs (spin-polarised, light settings): 2.2 min (24 atoms, 12 k-points) and 4.1 min (12 atoms, 3×3×3 k-mesh) on 4 vCPUs.", "r²SCAN+U relaxation (12 atoms, 84 k-points, spin-polarised, 8 steps): 47 s on 16 vCPUs (Intel Xeon).", "r²SCAN+U single point with band energies, 3 runs (24 atoms, spin-polarised): from 13 s (30 k-points, bands at 13 k-points) to 56 s (144 k-points, bands at 29 k-points) on 16 vCPUs, summing to 2.0 min.", "r²SCAN+U+SOC single point with band energies (24 atoms, 30 k-points, bands at 13 k-points): 34 s on 16 vCPUs (AMD EPYC).", "Together these used 4.0 vCPU-hours."]}}